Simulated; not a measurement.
{"formula": "Y2Co5GaB2", "space_group": "P4/mbm", "property": "relaxed structure and formation energy", "method": {"name": "r²SCAN", "program": "dft", "known_error": "On magnetic metals in our tests, it missed measured formation enthalpies by 0.08 eV per atom and volumes by 2% on average. Its competing phases and elements may have used any of our builds. Put on one zero, their energies agreed within 0.13 meV per atom in nine of ten, but about one magnetic run in fifty ended in another state."}, "notes": ["A learned potential took the relaxation's first steps, and DFT finished it. No distortion of lower symmetry was looked for, except any that an order of spins or orbitals brings, so the crystal may be unstable against one.", "The hull is built from a list of measured and predicted phases of these elements, in the same method. Most of those were relaxed by a learned potential and then loosely by DFT, which in a few left the potential's cell as it was.", "In our tests the cohesive energies of 22 transition metals missed by 0.4 eV per atom on average, and a compound carries its elements' errors in proportion.", "The states at the Fermi level are averaged over about 0.1 eV.", "A label such as Co1 counts that element's sites, in the structure's order.", "Our list of phases has no other structure of this formula, so none was compared.", "r²SCAN puts the magnetic metals Cr, Fe and Co too low in energy beside many of their compounds, so one that has been made can seem unstable, most of all where that element is among its competing phases. In our tests, the formation energies of CoSb, Co₂P, Zr₂Co, HfCo₂, FeGe, FeSi and Cr₃Si lay about 0.1 to 0.2 eV per atom above measured ones, but those of Pt's alloys with Cr or Fe (CrPt₃, FePt, FePt₃ and Fe₃Pt) lay about as far below.", "r²SCAN can give a metal moments that are too large, or that the real one lacks, and can choose the wrong order."], "caution": "Some of these results are doubtful; see the notes after them.", "values": {"formation_energy_eV_per_atom": -0.274, "energy_above_hull_meV_per_atom": 141, "cohesive_energy_eV_per_atom": 4.98, "band_gap_eV": 0.0, "states_at_fermi_level_per_eV_per_atom": 0.29, "unenhanced_sommerfeld_coefficient_mJ_per_K2_per_mol_of_atoms": 0.68, "density_g_per_cm3": 7.63, "volume_Å3_per_atom": 12.27, "magnetic_order": "ferrimagnetic", "kind_of_order_is_decided_in_this_method": false, "net_moment_μB_per_formula_unit": 0.13, "dimensions_of_bonding": 3, "is_polar": false, "nearest_neighbours_Å": {"Co–B": 2.1, "Y–B": 2.6, "Co–Ga": 2.62}, "neighbours": {"Y": "3 B (1 at 2.60 and 2 at 2.73 Å), 10 Co (2 at 2.73, 4 at 2.78 and 4 at 2.82 Å) and 2 Y at 3.01 Å", "Co1": "4 B at 2.13 Å, 4 Co at 2.53 Å and 4 Y at 2.73 Å", "Co2": "2 B at 2.10 Å (92° apart), 2 Co at 2.53 and 2.61 Å, 2 Ga at 2.62 Å and 4 Y (2 at 2.78 and 2 at 2.82 Å)", "Ga": "8 Co at 2.62 Å and 2 Ga at 3.01 Å", "B": "6 Co (4 at 2.10 and 2 at 2.13 Å) and 3 Y (1 at 2.60 and 2 at 2.73 Å) [BCo₆Y₃ tricapped trigonal prism]"}, "shortest_distances_of_other_pairs_Å": {"Y–Ga": 3.32}, "lowest_mixture_of_other_formulas": [{"formula": "YCo2B2", "space_group": "I4/mmm", "share_of_atoms": 0.5, "formation_energy_eV_per_atom": -0.526, "structure_is_from": "the Materials Project"}, {"formula": "Co", "share_of_atoms": 0.3}, {"formula": "YGa", "space_group": "Cmcm", "share_of_atoms": 0.2, "formation_energy_eV_per_atom": -0.764, "structure_is_from": "the Materials Project"}], "energy_above_that_mixture_meV_per_atom": 141}, "structure": {"cell": {"a": 9.024, "c": 3.013}, "sites": [["Y", "4g", 0.1783, 0.6783, 0], ["Co", "2c", 0, 0.5, 0.5], ["Co", "8j", 0.0679, 0.2276, 0.5], ["Ga", "2a", 0, 0, 0], ["B", "4g", 0.3821, 0.8821, 0]], "relaxed_in": "r²SCAN", "before_relaxation": {"source": "a calculated one from the Alexandria database", "space_group": "P4/mbm", "cell": {"a": 9.045, "c": 3.05}, "sites": [["Y", "4g", 0.1782, 0.6782, 0], ["Co", "2c", 0, 0.5, 0.5], ["Co", "8j", 0.068, 0.2284, 0.5], ["Ga", "2a", 0, 0, 0], ["B", "4g", 0.3822, 0.8822, 0]]}}, "notes_on_the_results": {"notes": ["The formation energy is relative to hcp Y (ferromagnetic in r²SCAN, unlike the real metal; the moments lower that metal by about 40 meV per Y atom), ferromagnetic fcc Co (lower in r²SCAN than its usual form), α-Ga and α-rhombohedral B.", "The magnetic order is undecided, since the lowest states are too close to rank with confidence.", "It has no gap, as the valence and conduction bands overlap, by at least 0.59 eV."]}, "run_times": {"relaxation_and_ground_state": ["The learned potential PET-OMat, first guess at the structure, which DFT may not use (20 atoms): 6 s on 4 vCPUs (AMD EPYC).", "r²SCAN single point, 2 runs (20 atoms): 18 s (162 k-points, light settings) and 46 s (40 k-points, spin-polarised) on 4 vCPUs (Intel Xeon).", "r²SCAN single point, 78 runs (20 atoms, spin-polarised): from 15 s (162 k-points, light settings) to 2.1 min (352 k-points) on 16 vCPUs, summing to 47 min.", "r²SCAN relaxation, 3 runs (20 atoms, spin-polarised, 5 steps): from 29 s (144 k-points) to 4.2 min (352 k-points) on 16 vCPUs (Intel Xeon), summing to 6.7 min.", "r²SCAN single point, 3 runs (40 atoms, 90 k-points, spin-polarised, light settings): 4.8 to 11 min each on 16 vCPUs (Intel Xeon), summing to 23 min.", "r²SCAN single point, 2 runs (40 atoms, 90 k-points, spin-polarised, light settings): 8.6 to 10 min each on 32 vCPUs (Intel Xeon).", "r²SCAN single point, with its SCF unconverged (40 atoms, 90 k-points, spin-polarised, light settings): 12 min on 16 vCPUs (Intel Xeon).", "r²SCAN single point with band energies, 3 runs (20 atoms, 352 k-points, spin-polarised): from 48 s (bands at 15 k-points) to 3.6 min (bands at 262 k-points) on 16 vCPUs, summing to 5.3 min.", "Together these used 35 vCPU-hours."]}}